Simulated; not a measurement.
{"formula": "Ba6Si2Sb", "space_group": "Immm", "property": "orbital make-up of the electronic states", "method": {"name": "r²SCAN, with Löwdin's projections of the states", "program": "our DFT code", "known_error": "In our tests on 61 crystals, our DFT code and VASP agreed within 0.05 eV on a centre and 1 point on a share nine times in ten, but another choice of orbitals often changes a share by 10 to 60% of itself, and typically moves a centre by 0.1 eV, or by 0.3 for an early metal's d and 0.7 for a metal's p."}, "notes": ["Our DFT code projects the states on free atoms' orbitals, made orthogonal by Löwdin's method, and our own script averages over energy, so counts and shares are approximate.", "A shell's centre is the mean energy of the middle 80% of its filled states, over all its element's atoms, and its marks are the means around their 10% and 90% points. Its count includes its share of the bonds, so a formally empty shell has one too.", "Energies are from the Fermi level, and states are counted down to −17 eV. A shell may have gaps between its marks, so its centre is a mean and needn't be a level. Weight in a distant band can pull a mark far out, and the centre too.", "Densities of states are of both spins, and are converged to about 5%, except beside narrow peaks and in dips. Those at the Fermi level are averaged over about 0.1 eV, so beside a steep edge they take in its tail.", "The rest of the states lies in shells that aren't named, such as most elements' outer s, or in no orbital, as between the atoms. Most metals' empty p shells aren't projected on, so their neighbours' counts and shares take in part of that weight.", "The empty d shell of Ba is projected on for the shares, and not for the counts.", "The d shell of Ba is wide enough to take in part of the neighbours' states, so its weight at the Fermi level can be too high.", "These states are calculated without spin–orbit coupling, which would split Ba 5p and Sb 5p."], "caution": "The crystal's structure or ground state is in some doubt; see the notes after the results.", "values": {"filled_shells": {"Ba 5p": {"electrons_per_atom": 6.0, "centre_eV": -14.43, "lower_mark_eV": -14.8, "upper_mark_eV": -14.1}, "Si 3p": {"electrons_per_atom": 4.0, "centre_eV": -1.5, "lower_mark_eV": null, "upper_mark_eV": -0.5}, "Sb 5s": {"electrons_per_atom": 1.8, "centre_eV": -8.9, "lower_mark_eV": -9.0, "upper_mark_eV": -8.6}, "Sb 5p": {"electrons_per_atom": 4.9, "centre_eV": -2.12, "lower_mark_eV": -2.6, "upper_mark_eV": -1.5}}, "states_at_the_fermi_level_per_eV_per_atom": 0.33, "mean_states_per_eV_per_atom_in_ranges_from_the_fermi_level": {"−1.5 to 0 eV": 0.59, "−0.3 to 0 eV": 0.34, "0 to 0.3 eV": 0.52, "0 to 1.5 eV": 1.05}, "shares_at_the_fermi_level_percent": {"Ba 5d": 72, "Si 3p": 5, "Sb 5p": 1, "the rest": 22}, "states_at_the_fermi_level_per_eV_per_atom_of_its_element": {"Ba 5d": 0.35, "Si 3p": 0.078, "Sb 5s": 0.005, "Sb 5p": 0.028}}, "structure": {"cell": {"a": 10.869, "b": 11.484, "c": 11.855}, "sites": [["Ba", "8l", 0, 0.2903, 0.2244], ["Ba", "8m", 0.2021, 0, 0.1788], ["Ba", "8n", 0.2829, 0.3169, 0], ["Si", "4g", 0, 0.1093, 0], ["Si", "4i", 0, 0, 0.3965], ["Sb", "2b", 0, 0.5, 0.5], ["Sb", "2d", 0.5, 0, 0.5]], "relaxed_in": "r²SCAN", "starting_structure": "a calculated one from the Alexandria database"}, "ground_state": {"method": "r²SCAN", "program": "our DFT code", "energy_above_hull_meV_per_atom": 59, "magnetic_order": "ferromagnetic", "kind_of_order_is_decided_in_this_method": false}, "notes_on_the_results": {"notes": ["Part of Si 3p lies far down, among the s bands, which pull its lower mark down to −4.6 eV, so that isn't given as a value.", "Within 1.5 eV of the Fermi level the density of states, per eV and atom and averaged over about 0.1 eV, is highest (1.63) at +1.30 eV. Within 1.5 eV of the Fermi level it is lowest (0.16) at −1.25 eV.", "The remaining notes are on the crystal's structure and ground state.", "The magnetic order is undecided, since a rougher run with opposed spins, which are slight within the atomic spheres, ended near or below parallel spins and wasn't followed up. DFT often gives a metal weak moments that the real one lacks, so this one's may not be real.", "In its magnetic order, a distortion shifts atoms by up to 0.03 Å, which is averaged out in the structure that is given."]}, "run_times": {"this_property": ["Our DFT code, r²SCAN single point with density of states, 4 runs (18 atoms, 5×5×5 k-mesh, 9×9×9 k-mesh for the density of states, spin-polarised): 6.1 to 7.0 min each on 16 vCPUs, summing to 27 min.", "Of these, the runs added for the analysis of the shells (methods run: r²SCAN) used 3.7 vCPU-hours.", "Of these, the runs added for the analysis of the Fermi level (methods run: r²SCAN) used 3.4 vCPU-hours.", "A calculation may also rest on runs that weren't added for it."]}}